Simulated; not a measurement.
{"formula": "BaLa2ZnS5", "space_group": "I4/mcm", "property": "point defect", "of": {"defect": "Zr on La's site"}, "method": {"name": "r²SCAN supercell at one k-point, searched from several starting structures in PBEsol, corrected for its size, and set against HSE06's band edges", "program": "VASP 6.6.1, with our DFT code for the band edges and the permittivity, our DFT code for the search for higher spins, and pydefect 0.10.1 for the correction", "known_error": "Twenty donors' levels were 0.15 eV from measured ones on average, but the seven deeper than 0.1 eV were 0.4 off and the worst 1.4; formation energies were 0.5 eV off for Schottky and Frenkel pairs, nearly all in halides, and a like calculation of neutral oxygen vacancies was 0.8 eV off."}, "notes": ["Charges from +2 to −1 were calculated, in a supercell of 72 atoms whose images lie 11.3 Å apart. There, at one mean-value k-point, away from Γ, VASP relaxed twelve defect structures with PBEsol, and then, with r²SCAN, the best at each charge that the defect held. A relaxation stops, often at its first step in the second functional, once it is predicted to gain under 4 meV more in the first or 8 meV in the second, and that gain is counted. One that runs out of steps may have up to 50 meV left. The size correction (after Kumagai and Oba) uses a static permittivity of 20 to 22 by axis.", "Only the nearest neighbours are listed, so longer bonds may be left out.", "The remaining notes are on the crystal's structure and ground state.", "The gap in r²SCAN is typically 20 to 30% too narrow, by our tests."], "caution": "Some of these results are doubtful; see the notes after them.", "structure": {"cell": {"a": 8.009, "c": 13.671}, "sites": [["Ba", "4a", 0, 0, 0.25], ["La", "8h", 0.1632, 0.6632, 0], ["Zn", "4b", 0, 0.5, 0.25], ["S", "4c", 0, 0, 0], ["S", "16l", 0.1495, 0.6495, 0.3633]], "relaxed_in": "r²SCAN", "starting_structure": "a measured one from the Crystallography Open Database"}, "values": {"host_band_gap_eV": 2.33, "stable_charges": null, "transition_levels": [{"charges": "+1/0", "above_valence_band_eV": 1.65, "below_conduction_band_eV": 0.68, "kind": "electron localised at the defect"}], "formation_energy_with_fermi_level_at_valence_band_top_eV": {"+1": -0.44, "0": 1.21, "-1": 3.94}, "formation_energy_with_fermi_level_in_mid_gap_eV": 0.73, "growth_for_these_energies": {"favours_the_defect": "most", "chemical_potentials_from_elements_at_0_K_eV": {"Zr": -1.8, "La": -3.41}, "in_equilibrium_with": ["solid ZnS from the Materials Project", "solid ZrZn₁₂ from Alexandria", "solid BaZrS₃ from the Materials Project", "solid La₂ZrS₅ from the Materials Project"]}, "unpaired_electrons": {"+1": 0, "0": 1}, "capture_of_a_carrier": {"charge_before": 0, "captures": "hole", "zero_phonon_line_eV": 1.65, "relaxation_energy_eV": 0.43, "mean_phonon_energy_meV": 29, "huang_rhys_factor": 15.2, "classical_barrier_to_nonradiative_capture_eV": 0.85, "emission_peak_if_radiative_eV": 1.22, "emission_width_at_300_K_eV": 0.37}}, "ground_state": {"method": "r²SCAN", "program": "our DFT code", "energy_above_hull_meV_per_atom": 0, "magnetic_order": "none"}, "notes_on_the_results": {"notes": ["Aligned by the mean electrostatic potential, HSE06's valence-band top lies 0.36 eV below r²SCAN's, and its conduction-band bottom 0.13 eV above r²SCAN's, whose gap is 1.84 eV with the supercell's settings. Unless it is said below, a deep level stays put while those edges move, so its depth changes by that edge's shift.", "At the level (+1/0) the electron is localised on a single Zr (one with 8 S neighbours). Its energy is taken from the orbital that it fills, in the distorted cell with that orbital empty, since r²SCAN would spread it out, and moves with the conduction-band bottom from r²SCAN to HSE06. It isn't known whether the defect can turn negative, since no starting structure put a second electron into the first one's distortion.", "At a charge of +1, it has 8 S at 2.64 to 2.89 Å, where La had 8 S at 2.83 to 3.13 Å. At a charge of +2, with one unpaired electron and 44% of the atoms' spin on two S, it has 8 S at 2.65 to 2.83 Å, where La had 8 S at 2.83 to 3.13 Å. At a charge of 0 the defect has the localised electron. 70% of its orbital is on one Zr, with 11% on one La nearby. The Zr's 8 bonds to S, of 2.64 to 2.89 Å, lengthen by between 0.02 and 0.09 Å.", "Where a closed shell's last filled and first empty orbitals lay close in energy and were at least partly localised, our DFT code relaxed it in r²SCAN both without spin and as a triplet. For the charge of −1, where they lay 0.22 eV apart, the triplet puts an electron into the conduction band, and so isn't counted as a state of the defect; its total energy is 0.06 eV lower than the closed shell's. With the true, wider gap the defect might hold such a triplet, so the spin at −1 is unsure in r²SCAN. No state with opposed spins and no net moment was sought.", "At a charge of 0 the defect can capture a hole from the valence-band top, which frees 1.65 eV. The atoms then move, by 2.3 amu^½ Å in mass-weighted distance, and give 0.43 eV to phonons, so the emission peaks at 1.22 eV. Of that relaxation, 0.18 eV is the correction for the cell's size, mostly for the ions' polarisation beyond it. The motion and its forces are only those within the cell. By the forces that set off that motion, the phonons' mean energy is 29 meV, and so the Huang–Rhys factor is 15. That makes the band 0.26 eV wide at half its height in the cold, and 0.37 eV at 300 K. The two states' parabolas cross 0.85 eV up, which is the classical barrier to capture without light. Any error in HSE06's gap passes into these energies. Stiff modes rule the phonons' mean energy, so the Huang–Rhys factor is a lower bound. This isn't the light of a transition within Zr's own d or f shells, which wasn't calculated. In our tests in GaN, this method's emission peaks were 0.15 to 0.9 eV too low.", "Where Zr has a partly filled d or f shell, its levels are less sure, since r²SCAN misplaces such a shell. Much of the conduction-band bottom lies on La, whose 4f levels r²SCAN misplaces, so the defect's levels are less sure than usual.", "This method gives each carrier all of its band edge's move from r²SCAN to HSE06, or none of it, though a carrier may really take a part. Carriers that several atoms near the defect share are given none, which may leave the calculated state too low at a charge of +2. That leaves the list of stable charges and the level (+2/+1) unsettled.", "At a charge of +2 the last hole lies on the host, is repelled by the defect, and is bound by less than the valence-band top moves from r²SCAN to HSE06, so that charge isn't counted. Whether a charge more positive than +1 is stable isn't known, since that turns on an energy that this method can't give.", "These numbers aren't settled, and are only for information. The charges that came out stable are +2, +1 and 0. With the Fermi level at the valence-band top, the formation energy came out at −0.52 eV at a charge of +2. Counted from the valence-band top, the runs put the level (+2/+1) at 0.08 eV.", "With the Fermi level less than 0.44 eV above the valence-band top its energy is below zero, so it would form until it had pushed the Fermi level back."]}, "run_times": {"this_property": ["Our DFT code, r²SCAN single point (18 atoms, 3×3×3 k-mesh): 11 s on 4 vCPUs (AMD EPYC).", "Our DFT code, HSE06 single point with band energies (18 atoms, 3×3×3 k-mesh, bands at 1 k-point): 1.8 min on 16 vCPUs (AMD EPYC).", "Our DFT code, r²SCAN single point with band energies (18 atoms, 75 k-points, bands at 4 k-points): 19 s on 4 vCPUs (AMD EPYC).", "Our DFT code, r²SCAN DFPT Γ-point phonons, permittivity and Born charges with their ground state (18 atoms, 32 k-points, further k-points of its own for the field's response): 43 s on 16 vCPUs (AMD EPYC).", "pydefect, finite-size charge corrections, 20 runs: 3 to 5 s each on 4 vCPUs (AMD EPYC), summing to 71 s.", "Our DFT code, r²SCAN relaxation of a supercell's atoms, to compare its spins, 2 runs (72 atoms, 1 k-point): 1.8 min (3 steps) and 6.5 min (spin-polarised, 5 steps) on 4 vCPUs (Intel Xeon).", "Its runs, timed or not, include those on the perfect crystal, and any on an element, but not those behind its hull of competing phases."]}}